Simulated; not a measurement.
{"material": "amorphous SiO₂/largely crystalline HfO₂ with an oxide layer of 75% La and 25% Ga", "family": "dipole layers between amorphous silica and largely crystalline hafnia", "design": {"dopant": "La", "codopant": "Ga", "share": 25}, "added_cations_1e14_per_cm2": {"Ga": 1.81, "La": 5.44}, "method": "Learned potentials made this structure. NEP89 quenched the two films, and PET-MAD relaxed them, and then, with every mass set to 25 u, melted the middle of the stack at 5000 K, held it at 3200 K for 4.5 ps, cooled it to 1400 K in 9 ps and then to 100 K, and relaxed it. r²SCAN at 500 eV (PAW, Γ point, dipole correction) then relaxed it for up to 12 steps, towards 0.12 eV/Å. Atoms tagged 0 stayed where the potentials put them, and those tagged 2 moved as one body. The undoped stacks' and crystalline oxides' values were calculated beforehand in the DFT code, with the same PAW files. A threshold shift is the vacuum step of a blank, which is the same stack with a layer of HfO₂, less this stack's.", "check_against_measurements": "This method missed its check: for six elements, differences between mean shifts were 0.32 V off, where 0.25 was allowed and predicting no change gives 0.44. That supports a large change's direction, and not its size. The other quantities are unchecked. No measured shift was compared for Ga.", "limits": "There is no silicon channel, gate metal or fixed charge, and the layer was put at the interface by hand. The potentials have no explicit long-range electrostatics. PET-MAD's energies favour large dipoles more than r²SCAN's do, so it probably exaggerates differences between layers. The slab's free faces can set its gap. The melt's height is fixed by an assumed volume for each oxide, which the added thickness mostly repeats.", "note": "This is one small glass. Its step scatters from glass to glass by 0.6 to 1.2 V, depending on the layer, so only the mean of many is a prediction. A state's shares are as the DFT code divides it among the atoms, and another division would give other shares.", "zero_of_the_shifts": "The blank only adds HfO₂ to HfO₂, which should shift nothing, yet its vacuum step lies 0.26 ± 0.05 V from that of the stack with no layer, for an unknown cause. So the zero of these shifts is unsure by about that much, and those from the blank were mostly more negative than the measured ones.", "threshold_shift_of_all_cells_V": {"mean": -0.557, "standard_error": 0.062, "cells": 128, "mean_from_the_stack_with_no_layer": -0.292}, "r2SCAN": {"vacuum_step_hafnia_less_silica_eV": -1.099, "slab_gap_eV": 3.828, "highest_filled_state_shares": {"O": 0.94, "Si": 0.01, "Hf": 0.03, "La": 0.03, "Ga": 0.0}, "lowest_empty_state_shares": {"O": 0.38, "Si": 0.03, "Hf": 0.14, "La": 0.42, "Ga": 0.04}, "threshold_shift_V": -1.286, "largest_force_left_eV_per_angstrom": 0.065, "dopants": {"Ga": {"effective_coordination_number": 3.83, "oxygen_bond_angstrom": 1.854, "share_of_its_oxygens_on_Si": 0.43, "share_of_its_oxygens_on_Hf": 0.29}, "La": {"effective_coordination_number": 4.77, "oxygen_bond_angstrom": 2.382, "share_of_its_oxygens_on_Si": 0.41, "share_of_its_oxygens_on_Hf": 0.45}}, "Si_O_Si_bridges": 42, "oxygens_on_one_Si": 12, "O_O_bonds": 0}, "structure_from_the_learned_potentials": {"cell_angstrom": [10.5, 10.5, 29.0], "elements": "O Si Si Si O O O Si O O O Si Si O Si O Si Si Si O Si O O Si O O O Si Si O O O O O Si O O Si O O Si O O O O Si O O Si O O O O Si O Si O O O Si Si O O Si O O O O O O O O Hf O O Hf O O O O Hf O O Hf Hf O Hf O O O Hf O Hf O O O O O Hf O Hf O O O Hf O O Hf O O Hf Hf O O Hf O O O O Hf Hf O O O O Hf O Hf O O Hf O O O Hf O O O Hf O Hf O O Hf La O O La O O O O La O La O La Ga O O La O Ga O", "tags": "11100011111001000110111001011001110001011000001100101011000001110010000121212211121221122211111221212111221211112122221122111122221211222222112111111111111111111111", "positions_angstrom": [[2.691, 1.847, 10.575], [4.287, 2.067, 10.487], [6.496, 7.237, 9.003], [1.159, 3.825, 5.801], [6.919, 7.622, 5.817], [6.469, 1.469, 6.038], [0.083, 4.175, 9.712], [10.469, 4.117, 11.321], [9.149, 10.37, 13.16], [7.814, 0.989, 11.102], [5.274, 5.476, 16.718], [8.874, 3.632, 6.127], [10.361, 4.846, 8.302], [7.332, 1.662, 13.829], [3.841, 4.795, 5.605], [1.033, 4.197, 7.388], [7.846, 0.888, 6.716], [8.171, 1.603, 9.632], [4.696, 9.814, 9.748], [4.77, 3.497, 5.206], [7.487, 4.532, 10.696], [9.749, 1.32, 9.434], [4.318, 0.262, 14.015], [8.081, 8.376, 6.701], [1.217, 0.791, 8.038], [8.919, 4.603, 11.539], [1.856, 8.238, 7.219], [7.776, 0.628, 12.681], [0.287, 0.112, 9.149], [8.982, 2.022, 6.42], [10.392, 9.069, 8.67], [6.342, 4.338, 11.767], [5.583, 8.43, 9.738], [8.999, 9.951, 15.75], [2.26, 1.358, 6.935], [3.602, 4.779, 7.204], [3.718, 9.927, 8.428], [1.427, 1.356, 11.468], [2.317, 4.683, 5.013], [7.724, 3.179, 9.701], [4.917, 0.181, 12.517], [7.567, 8.204, 8.26], [1.594, 2.268, 5.786], [10.159, 4.002, 5.175], [4.715, 6.122, 5.283], [6.066, 3.047, 6.089], [0.771, 9.36, 14.485], [5.169, 0.905, 9.695], [0.318, 7.854, 7.694], [0.245, 6.421, 8.468], [0.927, 10.484, 10.658], [8.157, 9.908, 6.16], [6.648, 6.779, 18.281], [4.162, 3.597, 8.147], [0.336, 2.556, 11.672], [10.084, 10.472, 14.576], [7.372, 3.883, 5.565], [3.384, 2.216, 7.748], [7.768, 0.681, 8.301], [3.17, 9.232, 7.052], [5.41, 7.195, 6.293], [4.348, 3.538, 9.768], [7.164, 5.988, 9.849], [6.002, 6.922, 16.742], [5.585, 6.609, 7.808], [2.811, 0.039, 6.159], [4.164, 9.796, 11.341], [9.612, 7.793, 6.573], [8.996, 4.578, 7.449], [4.389, 8.449, 6.361], [5.712, 3.369, 7.661], [6.448, 10.061, 12.727], [4.142, 0.002, 23.559], [1.637, 5.25, 20.165], [5.615, 0.003, 22.174], [1.887, 10.456, 19.458], [2.85, 8.759, 23.931], [8.135, 7.001, 21.979], [1.416, 9.832, 17.515], [7.16, 8.845, 20.353], [0.789, 2.846, 16.448], [8.138, 3.502, 21.981], [0.144, 7.507, 16.741], [4.143, 3.502, 23.561], [6.727, 5.255, 22.465], [10.421, 1.477, 14.997], [0.445, 6.205, 18.53], [5.61, 7.003, 22.171], [0.044, 1.752, 23.982], [0.043, 8.753, 23.984], [4.081, 1.88, 17.211], [7.406, 3.619, 18.291], [8.573, 3.724, 19.885], [9.791, 2.174, 17.486], [4.216, 5.346, 19.783], [2.889, 0.003, 21.973], [5.29, 8.751, 23.987], [1.842, 8.658, 20.339], [9.395, 3.502, 23.562], [2.294, 3.087, 17.895], [1.476, 5.257, 22.46], [1.814, 1.839, 20.317], [10.333, 10.196, 19.339], [6.626, 1.125, 20.075], [1.48, 1.754, 22.458], [0.359, 7.005, 22.169], [7.898, 10.028, 18.163], [6.73, 1.752, 22.467], [4.631, 3.048, 18.846], [9.487, 7.738, 18.876], [5.707, 10.139, 19.013], [7.932, 7.015, 19.856], [5.615, 3.503, 22.174], [6.937, 5.168, 20.327], [1.479, 8.755, 22.457], [0.364, 0.004, 22.168], [0.041, 5.254, 23.984], [5.288, 5.254, 23.987], [0.068, 4.764, 17.348], [2.818, 3.598, 19.775], [9.392, 7.003, 23.561], [8.141, 10.496, 21.981], [7.23, 7.294, 15.752], [2.554, 1.65, 15.86], [9.588, 7.09, 13.446], [8.534, 0.26, 19.982], [2.887, 3.505, 21.977], [9.397, 0.0, 23.56], [8.101, 5.255, 23.935], [8.104, 1.755, 23.936], [9.91, 9.278, 17.542], [2.847, 5.258, 23.931], [4.959, 8.15, 16.477], [9.47, 5.476, 19.863], [6.728, 8.753, 22.464], [2.883, 7.012, 21.975], [0.362, 3.505, 22.169], [2.851, 1.755, 23.93], [4.14, 7.004, 23.56], [5.291, 1.752, 23.987], [3.303, 7.173, 19.892], [2.348, 6.93, 18.149], [8.101, 8.752, 23.937], [5.726, 4.717, 18.566], [5.869, 3.747, 13.925], [7.78, 4.148, 15.183], [5.359, 2.724, 16.014], [0.756, 7.829, 12.605], [3.296, 3.526, 13.698], [5.651, 0.376, 17.091], [4.641, 8.508, 19.534], [0.996, 5.101, 12.095], [2.374, 8.145, 16.06], [9.341, 1.999, 20.265], [6.546, 9.565, 15.379], [2.15, 6.635, 14.14], [7.869, 2.188, 16.354], [1.932, 4.811, 13.741], [4.889, 1.782, 12.012], [0.683, 4.158, 14.905], [9.342, 5.821, 15.277], [1.914, 0.846, 12.891], [2.95, 1.714, 14.089], [3.77, 0.442, 18.773]]}, "structure_after_r2SCAN": {"cell_angstrom": [10.5, 10.5, 29.0], "elements": "O Si Si Si O O O Si O O O Si Si O Si O Si Si Si O Si O O Si O O O Si Si O O O O O Si O O Si O O Si O O O O Si O O Si O O O O Si O Si O O O Si Si O O Si O O O O O O O O Hf O O Hf O O O O Hf O O Hf Hf O Hf O O O Hf O Hf O O O O O Hf O Hf O O O Hf O O Hf O O Hf Hf O O Hf O O O O Hf Hf O O O O Hf O Hf O O Hf O O O Hf O O O Hf O Hf O O Hf La O O La O O O O La O La O La Ga O O La O Ga O", "tags": "11100011111001000110111001011001110001011000001100101011000001110010000121212211121221122211111221212111221211112122221122111122221211222222112111111111111111111111", "positions_angstrom": [[2.576, 1.87, 10.53], [4.176, 2.065, 10.471], [6.483, 7.251, 9.012], [1.159, 3.825, 5.801], [6.919, 7.622, 5.817], [6.469, 1.469, 6.038], [0.03, 4.156, 9.698], [10.382, 4.091, 11.302], [8.943, 10.32, 13.037], [7.689, 1.0, 11.048], [4.87, 5.292, 16.49], [8.874, 3.632, 6.127], [10.361, 4.846, 8.302], [7.088, 1.603, 13.753], [3.841, 4.795, 5.605], [1.033, 4.197, 7.388], [7.846, 0.888, 6.716], [8.137, 1.621, 9.621], [4.661, 9.818, 9.754], [4.77, 3.497, 5.206], [7.415, 4.521, 10.688], [9.722, 1.332, 9.426], [4.144, 0.182, 13.974], [8.081, 8.376, 6.701], [1.217, 0.791, 8.038], [8.84, 4.569, 11.528], [1.856, 8.238, 7.219], [7.573, 0.594, 12.607], [0.258, 0.122, 9.135], [8.982, 2.022, 6.42], [10.392, 9.069, 8.67], [6.253, 4.308, 11.733], [5.574, 8.454, 9.734], [8.652, 9.852, 15.606], [2.26, 1.358, 6.935], [3.602, 4.779, 7.204], [3.718, 9.927, 8.428], [1.333, 1.347, 11.446], [2.317, 4.683, 5.013], [7.69, 3.193, 9.668], [4.739, 0.159, 12.48], [7.567, 8.204, 8.26], [1.594, 2.268, 5.786], [10.159, 4.002, 5.175], [4.715, 6.122, 5.283], [6.066, 3.047, 6.089], [0.49, 9.322, 14.4], [5.11, 0.917, 9.719], [0.318, 7.854, 7.694], [0.245, 6.421, 8.468], [0.865, 10.466, 10.645], [8.157, 9.908, 6.16], [6.201, 6.599, 18.087], [4.162, 3.597, 8.147], [0.235, 2.537, 11.662], [9.779, 10.396, 14.487], [7.372, 3.883, 5.565], [3.384, 2.216, 7.748], [7.768, 0.681, 8.301], [3.17, 9.232, 7.052], [5.41, 7.195, 6.293], [4.29, 3.542, 9.766], [7.124, 6.001, 9.865], [5.592, 6.741, 16.539], [5.585, 6.609, 7.808], [2.811, 0.039, 6.159], [4.013, 9.78, 11.287], [9.612, 7.793, 6.573], [8.996, 4.578, 7.449], [4.389, 8.449, 6.361], [5.712, 3.369, 7.661], [6.263, 10.019, 12.612], [3.584, -0.189, 23.382], [1.134, 5.09, 20.0], [5.056, -0.188, 21.997], [1.401, 10.3, 19.344], [2.291, 8.569, 23.754], [7.576, 6.81, 21.802], [0.959, 9.707, 17.398], [6.625, 8.661, 20.157], [0.4, 2.776, 16.311], [7.579, 3.311, 21.804], [-0.316, 7.387, 16.601], [3.584, 3.312, 23.384], [6.168, 5.064, 22.288], [10.05, 1.409, 14.928], [-0.044, 6.065, 18.364], [5.051, 6.813, 21.995], [-0.515, 1.561, 23.805], [-0.516, 8.563, 23.807], [3.685, 1.722, 17.103], [6.887, 3.402, 18.16], [8.07, 3.531, 19.724], [9.402, 2.167, 17.417], [3.721, 5.182, 19.599], [2.33, -0.187, 21.796], [4.732, 8.56, 23.81], [1.305, 8.465, 20.171], [8.836, 3.311, 23.385], [1.858, 2.975, 17.756], [0.917, 5.066, 22.283], [1.29, 1.681, 20.153], [9.846, 10.06, 19.208], [6.102, 0.946, 19.942], [0.921, 1.564, 22.281], [-0.2, 6.815, 21.992], [7.437, 9.903, 17.963], [6.171, 1.562, 22.29], [4.172, 2.892, 18.729], [9.002, 7.599, 18.756], [5.187, 9.953, 18.887], [7.442, 6.836, 19.682], [5.056, 3.313, 21.998], [6.423, 4.993, 20.15], [0.92, 8.564, 22.28], [-0.195, -0.187, 21.991], [-0.518, 5.063, 23.807], [4.729, 5.063, 23.81], [-0.378, 4.677, 17.127], [2.343, 3.445, 19.623], [8.834, 6.812, 23.384], [7.582, 10.306, 21.804], [6.822, 7.132, 15.556], [2.181, 1.536, 15.756], [9.296, 7.061, 13.252], [8.025, 0.072, 19.822], [2.328, 3.314, 21.8], [8.839, -0.19, 23.384], [7.542, 5.064, 23.758], [7.545, 1.564, 23.759], [9.472, 9.131, 17.413], [2.288, 5.068, 23.754], [4.553, 7.975, 16.302], [8.96, 5.287, 19.654], [6.169, 8.562, 22.288], [2.324, 6.822, 21.798], [-0.197, 3.314, 21.992], [2.292, 1.565, 23.753], [3.581, 6.814, 23.383], [4.732, 1.562, 23.81], [2.78, 6.981, 19.745], [1.873, 6.755, 17.99], [7.542, 8.562, 23.76], [5.25, 4.552, 18.389], [5.599, 3.732, 13.879], [7.472, 4.056, 15.139], [4.964, 2.549, 15.881], [0.499, 7.812, 12.502], [3.082, 3.504, 13.661], [5.146, 0.178, 16.967], [4.102, 8.318, 19.368], [0.9, 5.105, 12.03], [2.007, 8.052, 15.99], [8.802, 1.805, 20.145], [6.17, 9.437, 15.296], [1.894, 6.604, 14.107], [7.524, 2.036, 16.25], [1.724, 4.787, 13.712], [4.708, 1.769, 12.019], [0.399, 4.093, 14.747], [9.017, 5.74, 15.066], [1.803, 0.814, 12.855], [2.793, 1.694, 14.066], [3.295, 0.298, 18.677]]}, "run_times": ["melt and quench of 2 cells with the learned potential PET-MAD, 64 runs (164 atoms): 2,234 to 7,259 s each on 4 vCPUs (AMD EPYC, Intel Xeon).", "r²SCAN relaxation, 128 runs (164 atoms): 120 to 1,363 s each on 16 vCPUs (AMD EPYC, Intel Xeon).", "HSE06 single point, 4 runs (164 atoms): 431 to 812 s each on 16 vCPUs (AMD EPYC, Intel Xeon)."]}